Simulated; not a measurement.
{"material": "YH₂ on SiGe(110)", "family": "metallic compounds on silicon and germanium", "design": {"semiconductor": "SiGe", "face": "(110)", "contact": "YH2"}, "name": "YH₂ on SiGe(110)", "semiconductor": "SiGe", "semiconductor_face": "(110)", "contact": "YH2", "contact_structure": "relaxed from COD 9009050", "contact_space_group": "Fm-3m", "spin": "none, so any magnetic order is left out", "terminating_element": null, "segregated_element": null, "method": "Periodic cells of alternating semiconductor and contact, each with two interfaces and its own orientation of the contact, which takes the strain. The learned potential PET-MAD chose each cell's endings and arrangement. Our DFT code then relaxed all but the semiconductor's middle in r²SCAN (PAW, 480 eV). A barrier joins r²SCAN's Fermi level to the bulk's HSE06 band edges through the electrostatic potential in that middle, with spin–orbit coupling in the valence edge. It and the interface energy are means of the cell's two interfaces. The interface energy is against the bulk semiconductor and the strained contact, whose strain energy is the learned potential's, at the chemical potentials given, which are in the middle of any range that is left free, and against the pure element for any added atoms. That with no reservoir has each cell at the potentials that favour it least, of those that the two crystals allow. A relaxation has settled once its forces are under 0.12 eV/Å and the next step promises under 0.03 eV, or once they are under 0.35 eV/Å and two steps have gained under 0.03 eV.", "check_against_measurements": {"summary": "This method failed its comparison with measurements on such contacts. Against published barriers of 12 compound contacts on Si and Ge, half of them sputtered nitrides and most with one reading, it was 0.30 eV off (root mean square). The difference between two contacts was 0.36 eV off, which is worse than the 0.26 eV of predicting none, and had the right sign in only 7 of 18 pairs that differ by 0.2 eV or more. Three of the nitrides, including the worst miss, had an amorphous layer at the interface, which the calculation lacks, but it fails without them too. SiGe and interface energies are unchecked. So these values are this method's, and aren't known to be a real contact's.", "properties": {}}, "notes": ["every interface is clean and at 0 K; the search lets the outer 3 to 4 Å of each crystal mix, which for a reactive metal can take up most or all of the contact, as that may be only 11 Å thick", "the search is short and can miss the lowest arrangement, and the barriers have no image lowering or band bending", "the k-mesh is shifted to leave out the zone's centre, so states at a band's very edge aren't sampled; a negative barrier means that the Fermi level lies in the band, and its size is rough", "VASP supplied the band edges' small steps from the k-mesh to the true extrema, and the spin–orbit shift", "SiGe is an ordered crystal, which stands for the alloy with equal parts"], "caution": "Some of these results are doubtful; see the notes after them.", "electron_barrier_eV": 0.55, "hole_barrier_eV": 0.49, "hse06_band_gap_eV": 1.03, "interface_energy_J_per_m2": 0.36, "interface_energy_with_no_reservoir_J_per_m2": 1.05, "values_are": "means over the cells", "cells_without_a_result": 0, "barrier_standard_error_eV": 0.13, "barrier_standard_error_is": "from the difference between a cell's two interfaces", "chemical_potentials_against_the_elements_eV": {"Si": 0.01, "Ge": 0.01, "Y": -1.22, "H": -0.61}, "cells": [{"contact_face": "(100)", "contact_strains_percent": [6.6, 0.5], "area_angstrom2": 87.0, "formula": "H60Ge57Si53Y37", "electron_barrier_eV": 0.72, "hole_barrier_eV": 0.32, "interface_energy_J_per_m2": 0.4, "rough_electron_barriers_at_the_semiconductors_upper_and_lower_faces_from_the_field_in_its_middle_eV": [0.48, 0.96], "k_mesh": [4, 2, 1], "largest_force_eV_per_angstrom": 0.064, "relaxation_settled": true, "thickest_mixed_layer_angstrom": 2.6, "contact_atoms": 97, "contact_atoms_over_3.6_angstrom_from_the_semiconductors": 62, "structure_from_the_learned_potential": {"lattice_angstrom": [[7.841, 0.0, 0.0], [0.0, 11.089, 0.0], [-1.975, 0.977, 41.575]], "species": ["Y", "Y", "Y", "Y", "Y", "Y", "H", "H", "H", "H", "H", "H", "H", "H", "H", "H", "H", "H", "Y", "Y", "Y", "Y", "Y", "Y", "Ge", "Ge", "Ge", "Ge", "Si", "Si", "Ge", "Ge", "Si", "Si", "Si", "Si", "Ge", "Ge", "Ge", "Ge", "Si", "Si", "Si", "Si", "Ge", "Ge", "Si", "Si", "Ge", "Ge", "Si", "Si", "Si", "Si", "Ge", "Ge", "Ge", "Ge", "Si", "Si", "Si", "Si", "Ge", "Ge", "Ge", "Ge", "Si", "Si", "Si", "Si", "Ge", "Ge", "Ge", "Ge", "Si", "Si", "Si", "Si", "Ge", "Ge", "Ge", "Ge", "Si", "Si", "Si", "Si", "Ge", "Ge", "Ge", "Ge", "Si", "Si", "Si", "Si", "Ge", "Ge", "Ge", "Ge", "Si", "Si", "Si", "Si", "Ge", "Ge", "Ge", "Ge", "Si", "Ge", "Ge", "Si", "Ge", "Ge", "Si", "Si", "Si", "Si", "Ge", "Ge", "Si", "Ge", "Si", "Ge", "Y", "Ge", "Si", "Si", "Si", "Ge", "Ge", "Si", "Ge", "Ge", "Ge", "Si", "Ge", "Y", "Y", "Y", "Y", "Y", "Y", "H", "H", "H", "H", "H", "H", "H", "H", "H", "H", "H", "H", "Y", "Y", "Y", "Y", "Y", "Y", "H", "H", "H", "H", "H", "H", "H", "H", "H", "H", "H", "H", "Y", "Y", "Y", "Y", "Y", "Y", "H", "H", "H", "H", "H", "H", "H", "H", "H", "H", "H", "H", "Y", "Y", "Y", "Y", "Y", "Y", "H", "H", "H", "H", "H", "H", "H", "H", "H", "H", "H", "H"], "cartesian_positions_angstrom": [[5.891, 7.105, -16.827], [1.97, 7.106, -16.827], [1.97, 3.324, -16.784], [5.89, 3.324, -16.784], [5.891, 10.804, -16.724], [1.971, 10.804, -16.724], [3.927, 7.103, -15.75], [0.007, 7.103, -15.75], [5.887, 5.169, -15.591], [1.966, 5.169, -15.591], [1.967, 8.971, -15.522], [5.887, 8.971, -15.522], [3.929, 3.261, -15.461], [0.008, 3.261, -15.461], [0.009, 10.822, -15.394], [3.929, 10.822, -15.393], [5.888, 1.52, -15.299], [1.967, 1.52, -15.299], [3.928, 5.262, -14.453], [0.007, 5.262, -14.454], [3.93, 8.814, -14.26], [0.01, 8.814, -14.26], [0.011, 1.542, -13.942], [3.932, 1.542, -13.942], [1.968, 6.896, -13.333], [5.889, 6.896, -13.333], [3.936, 3.941, -11.896], [0.016, 3.941, -11.896], [5.895, 2.452, -11.822], [1.974, 2.452, -11.822], [3.927, 10.165, -11.806], [0.006, 10.165, -11.806], [1.965, 8.629, -11.73], [5.886, 8.629, -11.73], [3.928, 5.479, -10.006], [0.007, 5.479, -10.006], [5.889, 6.928, -9.946], [1.969, 6.928, -9.946], [5.888, 1.401, -9.686], [1.967, 1.401, -9.686], [0.006, 0.047, -9.661], [3.926, 0.047, -9.661], [5.885, 8.231, -7.882], [1.965, 8.231, -7.882], [3.926, 4.236, -7.9], [0.006, 4.236, -7.9], [5.885, 2.849, -7.817], [1.964, 2.849, -7.817], [3.926, 9.624, -7.819], [0.006, 9.624, -7.819], [0.002, -0.011, -5.892], [0.002, 5.548, -5.89], [3.923, -0.011, -5.892], [3.923, 5.548, -5.89], [5.885, 6.921, -5.874], [5.885, 1.397, -5.89], [1.964, 6.921, -5.874], [1.964, 1.397, -5.89], [1.96, 2.772, -3.921], [1.96, 8.317, -3.921], [5.881, 2.772, -3.921], [5.881, 8.317, -3.921], [0.0, 9.703, -3.921], [0.0, 4.158, -3.921], [3.921, 9.703, -3.921], [3.921, 4.158, -3.921], [3.921, 5.545, -1.96], [3.921, 0.0, -1.96], [0.0, 5.545, -1.96], [0.0, 0.0, -1.96], [1.96, 1.386, -1.96], [1.96, 6.931, -1.96], [5.881, 1.386, -1.96], [5.881, 6.931, -1.96], [5.881, 8.317, 0.0], [5.881, 2.772, 0.0], [1.96, 8.317, 0.0], [1.96, 2.772, 0.0], [3.921, 4.158, 0.0], [3.921, 9.703, 0.0], [0.0, 4.158, 0.0], [0.0, 9.703, 0.0], [0.0, 0.0, 1.96], [0.0, 5.545, 1.96], [3.921, 0.0, 1.96], [3.921, 5.545, 1.96], [5.881, 6.931, 1.96], [5.881, 1.386, 1.96], [1.96, 6.931, 1.96], [1.96, 1.386, 1.96], [1.96, 2.772, 3.921], [1.96, 8.317, 3.921], [5.881, 2.772, 3.921], [5.881, 8.317, 3.921], [0.0, 9.703, 3.921], [0.0, 4.158, 3.921], [3.921, 9.703, 3.921], [3.921, 4.158, 3.921], [3.909, 5.522, 5.88], [3.925, 0.016, 5.896], [0.002, 5.518, 5.893], [-0.012, 0.017, 5.89], [1.958, 1.394, 5.905], [1.956, 6.921, 5.872], [5.879, 1.401, 5.878], [5.877, 6.905, 5.876], [1.951, 8.43, 7.738], [3.904, 4.114, 7.831], [0.012, 4.114, 7.858], [5.869, 8.328, 7.808], [7.804, 9.731, 7.858], [3.936, 9.739, 7.874], [5.874, 2.702, 7.912], [1.956, 2.682, 7.951], [3.858, 5.697, 9.646], [0.088, 5.689, 9.698], [1.969, 7.162, 9.71], [5.892, 7.023, 9.815], [7.816, 10.985, 9.923], [5.859, 1.348, 9.934], [3.908, 10.996, 9.948], [1.942, 1.328, 9.982], [5.866, 4.105, 11.183], [3.102, 4.488, 11.6], [0.775, 4.604, 11.682], [1.949, 8.258, 11.87], [5.873, 8.194, 11.932], [0.143, 2.206, 12.005], [7.812, 9.762, 12.065], [3.853, 2.17, 12.109], [3.932, 9.762, 12.077], [1.932, 6.208, 13.254], [5.876, 6.232, 13.355], [5.848, 2.4, 13.519], [1.982, 2.45, 13.761], [3.911, 8.052, 14.48], [7.81, 8.065, 14.492], [3.946, 4.427, 14.556], [7.796, 4.418, 14.558], [7.822, 0.599, 14.559], [3.928, 0.577, 14.583], [1.941, 8.071, 15.754], [5.865, 8.112, 15.788], [5.875, 0.581, 15.834], [7.815, 9.852, 15.841], [3.915, 9.831, 15.85], [1.941, 0.547, 15.853], [1.945, 4.423, 15.869], [5.867, 4.404, 15.871], [7.802, 2.492, 15.894], [3.887, 6.262, 15.908], [-0.0, 6.262, 15.91], [3.932, 2.497, 15.908], [1.95, 2.5, 17.024], [5.867, 2.51, 17.053], [5.868, 6.233, 17.082], [1.944, 6.22, 17.106], [1.948, 9.867, 17.122], [5.87, 9.878, 17.13], [7.83, 9.898, 18.372], [7.822, 6.208, 18.376], [7.831, 2.516, 18.361], [3.904, 9.896, 18.373], [3.909, 6.208, 18.376], [3.902, 2.516, 18.363], [5.869, 0.674, 18.41], [5.867, 8.04, 18.431], [5.868, 4.364, 18.4], [1.947, 0.668, 18.405], [1.946, 8.038, 18.434], [1.947, 4.35, 18.403], [3.91, 8.048, 19.682], [3.91, 4.35, 19.664], [3.909, 0.666, 19.66], [7.83, 8.049, 19.682], [7.831, 4.349, 19.663], [7.833, 0.666, 19.66], [5.869, 8.057, 20.933], [5.869, 4.349, 20.924], [5.869, 0.673, 20.923], [1.948, 8.058, 20.934], [1.949, 4.347, 20.925], [1.949, 0.673, 20.921], [3.91, 9.911, 20.974], [3.911, 6.198, 20.973], [3.91, 2.505, 20.974], [7.831, 9.911, 20.974], [7.829, 6.198, 20.972], [7.832, 2.506, 20.973], [1.952, 6.191, 22.23], [1.953, 2.499, 22.236], [1.952, 9.92, 22.228], [5.873, 6.192, 22.231], [5.874, 2.499, 22.236], [5.873, 9.92, 22.228], [3.911, 6.186, 23.474], [3.912, 2.49, 23.495], [3.912, 9.949, 23.484], [7.832, 6.187, 23.474], [7.832, 2.49, 23.495], [7.832, 9.949, 23.484], [1.952, 8.065, 23.474], [1.953, 4.338, 23.552], [1.954, 0.669, 23.581], [5.872, 8.065, 23.474], [5.874, 4.338, 23.552], [5.874, 0.67, 23.581]]}, "structure_relaxed_in_r2scan": {"lattice_angstrom": [[7.841, 0.0, 0.0], [0.0, 11.089, 0.0], [-1.98, 0.996, 41.498]], "species": ["Y", "Y", "Y", "Y", "Y", "Y", "H", "H", "H", "H", "H", "H", "H", "H", "H", "H", "H", "H", "Y", "Y", "Y", "Y", "Y", "Y", "Ge", "Ge", "Ge", "Ge", "Si", "Si", "Ge", "Ge", "Si", "Si", "Si", "Si", "Ge", "Ge", "Ge", "Ge", "Si", "Si", "Si", "Si", "Ge", "Ge", "Si", "Si", "Ge", "Ge", "Si", "Si", "Si", "Si", "Ge", "Ge", "Ge", "Ge", "Si", "Si", "Si", "Si", "Ge", "Ge", "Ge", "Ge", "Si", "Si", "Si", "Si", "Ge", "Ge", "Ge", "Ge", "Si", "Si", "Si", "Si", "Ge", "Ge", "Ge", "Ge", "Si", "Si", "Si", "Si", "Ge", "Ge", "Ge", "Ge", "Si", "Si", "Si", "Si", "Ge", "Ge", "Ge", "Ge", "Si", "Si", "Si", "Si", "Ge", "Ge", "Ge", "Ge", "Si", "Ge", "Ge", "Si", "Ge", "Ge", "Si", "Si", "Si", "Si", "Ge", "Ge", "Si", "Ge", "Si", "Ge", "Y", "Ge", "Si", "Si", "Si", "Ge", "Ge", "Si", "Ge", "Ge", "Ge", "Si", "Ge", "Y", "Y", "Y", "Y", "Y", "Y", "H", "H", "H", "H", "H", "H", "H", "H", "H", "H", "H", "H", "Y", "Y", "Y", "Y", "Y", "Y", "H", "H", "H", "H", "H", "H", "H", "H", "H", "H", "H", "H", "Y", "Y", "Y", "Y", "Y", "Y", "H", "H", "H", "H", "H", "H", "H", "H", "H", "H", "H", "H", "Y", "Y", "Y", "Y", "Y", "Y", "H", "H", "H", "H", "H", "H", "H", "H", "H", "H", "H", "H"], "cartesian_positions_angstrom": [[5.891, 7.093, -16.778], [1.968, 7.093, -16.778], [1.97, 3.297, -16.78], [5.89, 3.297, -16.779], [5.889, 10.802, -16.73], [1.97, 10.802, -16.729], [3.929, 7.094, -15.716], [0.009, 7.097, -15.714], [5.889, 5.122, -15.578], [1.97, 5.122, -15.578], [1.971, 8.991, -15.468], [5.89, 8.991, -15.468], [3.93, 3.257, -15.438], [0.009, 3.254, -15.436], [0.009, 10.817, -15.379], [3.93, 10.816, -15.378], [5.89, 1.515, -15.272], [1.97, 1.516, -15.272], [3.93, 5.27, -14.436], [0.009, 5.268, -14.439], [3.929, 8.81, -14.262], [0.009, 8.81, -14.26], [0.009, 1.516, -13.892], [3.93, 1.517, -13.894], [1.969, 6.902, -13.325], [5.89, 6.902, -13.325], [3.93, 3.948, -11.875], [0.01, 3.95, -11.876], [5.89, 2.485, -11.826], [1.969, 2.485, -11.826], [3.928, 10.175, -11.824], [0.007, 10.174, -11.823], [1.968, 8.646, -11.723], [5.888, 8.647, -11.723], [3.927, 5.5, -9.984], [0.006, 5.5, -9.984], [5.887, 6.937, -9.939], [1.967, 6.937, -9.939], [5.888, 1.404, -9.7], [1.967, 1.404, -9.699], [0.007, 0.052, -9.664], [3.928, 0.053, -9.664], [5.885, 8.245, -7.876], [1.965, 8.245, -7.876], [3.925, 4.232, -7.897], [0.005, 4.232, -7.897], [5.886, 2.843, -7.823], [1.965, 2.843, -7.823], [3.925, 9.631, -7.829], [0.004, 9.63, -7.828], [0.003, -0.009, -5.895], [0.003, 5.549, -5.888], [3.923, -0.009, -5.895], [3.923, 5.549, -5.888], [5.884, 6.921, -5.876], [5.884, 1.398, -5.893], [1.963, 6.921, -5.876], [1.963, 1.398, -5.893], [1.96, 2.772, -3.921], [1.96, 8.317, -3.921], [5.881, 2.772, -3.921], [5.881, 8.317, -3.921], [0.0, 9.703, -3.921], [0.0, 4.158, -3.921], [3.921, 9.703, -3.921], [3.921, 4.158, -3.921], [3.921, 5.545, -1.96], [3.921, 0.0, -1.96], [0.0, 5.545, -1.96], [0.0, 0.0, -1.96], [1.96, 1.386, -1.96], [1.96, 6.931, -1.96], [5.881, 1.386, -1.96], [5.881, 6.931, -1.96], [5.881, 8.317, 0.0], [5.881, 2.772, 0.0], [1.96, 8.317, 0.0], [1.96, 2.772, 0.0], [3.921, 4.158, 0.0], [3.921, 9.703, 0.0], [0.0, 4.158, 0.0], [0.0, 9.703, 0.0], [0.0, 0.0, 1.96], [0.0, 5.545, 1.96], [3.921, 0.0, 1.96], [3.921, 5.545, 1.96], [5.881, 6.931, 1.96], [5.881, 1.386, 1.96], [1.96, 6.931, 1.96], [1.96, 1.386, 1.96], [1.96, 2.772, 3.921], [1.96, 8.317, 3.921], [5.881, 2.772, 3.921], [5.881, 8.317, 3.921], [0.0, 9.703, 3.921], [0.0, 4.158, 3.921], [3.921, 9.703, 3.921], [3.921, 4.158, 3.921], [3.912, 5.519, 5.878], [3.928, 0.018, 5.892], [-0.0, 5.512, 5.895], [-0.01, 0.018, 5.89], [1.958, 1.397, 5.91], [1.954, 6.914, 5.874], [5.88, 1.405, 5.878], [5.878, 6.898, 5.874], [1.955, 8.416, 7.737], [3.903, 4.106, 7.832], [0.009, 4.105, 7.869], [5.875, 8.318, 7.797], [7.806, 9.726, 7.855], [3.941, 9.728, 7.861], [5.872, 2.697, 7.91], [1.956, 2.683, 7.962], [3.856, 5.671, 9.649], [0.092, 5.669, 9.705], [1.973, 7.137, 9.711], [5.892, 7.007, 9.808], [7.813, 10.98, 9.913], [5.85, 1.353, 9.942], [3.912, 10.976, 9.928], [1.95, 1.316, 9.99], [5.882, 4.132, 11.219], [3.116, 4.449, 11.627], [0.777, 4.597, 11.73], [1.953, 8.256, 11.849], [5.873, 8.206, 11.903], [0.14, 2.186, 12.008], [7.82, 9.768, 12.068], [3.882, 2.128, 12.105], [3.926, 9.771, 12.08], [1.933, 6.244, 13.285], [5.884, 6.254, 13.361], [5.854, 2.398, 13.553], [1.981, 2.458, 13.776], [3.928, 8.082, 14.5], [7.798, 8.102, 14.512], [3.94, 4.44, 14.581], [7.805, 4.44, 14.59], [7.826, 0.599, 14.583], [3.919, 0.581, 14.595], [1.946, 8.107, 15.728], [5.864, 8.138, 15.767], [5.874, 0.567, 15.863], [7.822, 9.87, 15.875], [3.914, 9.845, 15.878], [1.945, 0.538, 15.874], [1.95, 4.437, 15.895], [5.866, 4.412, 15.874], [7.816, 2.517, 15.916], [3.89, 6.278, 15.922], [0.002, 6.279, 15.926], [3.921, 2.526, 15.929], [1.949, 2.507, 17.047], [5.866, 2.514, 17.062], [5.869, 6.252, 17.103], [1.945, 6.243, 17.146], [1.948, 9.882, 17.159], [5.868, 9.893, 17.162], [7.829, 9.902, 18.37], [7.82, 6.212, 18.362], [7.83, 2.522, 18.348], [3.908, 9.9, 18.37], [3.915, 6.213, 18.36], [3.906, 2.522, 18.349], [5.869, 0.681, 18.413], [5.867, 8.055, 18.437], [5.869, 4.371, 18.385], [1.948, 0.671, 18.414], [1.948, 8.056, 18.444], [1.948, 4.356, 18.391], [3.911, 8.054, 19.687], [3.91, 4.364, 19.664], [3.908, 0.672, 19.665], [7.827, 8.054, 19.686], [7.828, 4.363, 19.664], [7.831, 0.672, 19.665], [5.869, 8.057, 20.922], [5.869, 4.351, 20.895], [5.87, 0.675, 20.897], [1.948, 8.06, 20.924], [1.948, 4.347, 20.898], [1.949, 0.676, 20.898], [3.909, 9.912, 20.969], [3.912, 6.206, 20.968], [3.908, 2.513, 20.95], [7.83, 9.912, 20.969], [7.826, 6.206, 20.968], [7.832, 2.512, 20.951], [1.949, 6.199, 22.198], [1.95, 2.502, 22.2], [1.949, 9.921, 22.206], [5.87, 6.197, 22.206], [5.87, 2.502, 22.197], [5.87, 9.924, 22.204], [3.908, 6.184, 23.45], [3.911, 2.491, 23.44], [3.911, 9.943, 23.454], [7.831, 6.184, 23.45], [7.83, 2.491, 23.44], [7.829, 9.944, 23.454], [1.949, 8.067, 23.452], [1.95, 4.344, 23.517], [1.95, 0.676, 23.542], [5.87, 8.069, 23.454], [5.871, 4.341, 23.517], [5.871, 0.677, 23.543]]}}, {"contact_face": "(100)", "contact_strains_percent": [6.6, 0.5], "area_angstrom2": 87.0, "formula": "H60Ge51Si49Y37", "electron_barrier_eV": 0.46, "hole_barrier_eV": 0.57, "interface_energy_J_per_m2": 0.44, "rough_electron_barriers_at_the_semiconductors_upper_and_lower_faces_from_the_field_in_its_middle_eV": [0.4, 0.52], "depth_of_the_deepest_atom_whose_bonding_differs_from_the_bulks_angstrom": 3.9, "k_mesh": [6, 2, 1], "largest_force_eV_per_angstrom": 0.036, "relaxation_settled": true, "thickest_mixed_layer_angstrom": 2.8, "contact_atoms": 97, "contact_atoms_over_3.6_angstrom_from_the_semiconductors": 56, "structure_from_the_learned_potential": {"lattice_angstrom": [[0.0, 5.545, 0.0], [-15.682, 0.0, 0.0], [-2.579, 1.771, 38.985]], "species": ["Y", "Y", "Y", "Y", "Y", "Y", "H", "H", "H", "H", "H", "H", "H", "H", "H", "H", "H", "H", "Y", "Y", "Y", "Y", "Y", "Ge", "Ge", "Si", "Ge", "Si", "Ge", "Si", "Si", "Si", "Y", "Y", "Ge", "Si", "Ge", "Si", "Si", "Ge", "Ge", "Si", "Ge", "Si", "Ge", "Ge", "Si", "Si", "Ge", "Si", "Si", "Si", "Si", "Ge", "Ge", "Ge", "Ge", "Si", "Si", "Si", "Si", "Ge", "Ge", "Ge", "Ge", "Si", "Si", "Si", "Si", "Ge", "Ge", "Ge", "Ge", "Si", "Si", "Si", "Si", "Ge", "Ge", "Ge", "Ge", "Si", "Si", "Si", "Si", "Ge", "Ge", "Ge", "Ge", "Si", "Si", "Si", "Si", "Ge", "Ge", "Ge", "Ge", "Si", "Si", "Si", "Si", "Ge", "Ge", "Ge", "Ge", "Ge", "Ge", "Si", "Si", "Ge", "Si", "Ge", "Si", "Ge", "Ge", "Si", "Si", "Ge", "Si", "Si", "Ge", "Ge", "Ge", "Ge", "Si", "Y", "Y", "Y", "Y", "Y", "Y", "H", "H", "H", "H", "H", "H", "H", "H", "H", "H", "H", "H", "Y", "Y", "Y", "Y", "Y", "Y", "H", "H", "H", "H", "H", "H", "H", "H", "H", "H", "H", "H", "Y", "Y", "Y", "Y", "Y", "Y", "H", "H", "H", "H", "H", "H", "H", "H", "H", "H", "H", "H", "Y", "Y", "Y", "Y", "Y", "Y", "H", "H", "H", "H", "H", "H", "H", "H", "H", "H", "H", "H"], "cartesian_positions_angstrom": [[-14.768, 4.518, -16.486], [-4.334, 4.529, -16.285], [-1.643, 1.772, -16.288], [-6.912, 1.758, -16.177], [-9.53, 4.495, -16.162], [-12.236, 1.718, -16.212], [-0.764, 3.569, -15.635], [-0.436, 0.228, -15.37], [-13.416, 0.148, -15.27], [-13.524, 3.219, -15.216], [-3.009, 0.35, -15.1], [-10.922, 3.087, -15.05], [-10.891, 0.338, -15.012], [-3.037, 3.159, -15.029], [-8.214, 0.388, -14.93], [-5.56, 3.172, -14.923], [-8.199, 3.107, -14.892], [-5.555, 0.377, -14.896], [-1.516, 4.574, -13.946], [-12.426, 4.452, -13.802], [-9.653, 1.72, -13.653], [-4.152, 1.769, -13.597], [-6.85, 4.569, -13.534], [-1.008, 1.8, -13.296], [-9.753, 4.504, -12.686], [-12.759, 1.708, -12.735], [-14.854, 0.222, -12.41], [-6.783, 1.866, -12.244], [-4.043, 4.513, -12.199], [-2.199, 3.014, -11.559], [-11.378, 0.403, -11.252], [-8.314, 3.351, -11.135], [-15.049, 2.999, -11.084], [-11.501, 3.211, -10.435], [-5.88, 1.256, -9.993], [-3.86, 5.486, -10.004], [-9.386, 1.414, -9.911], [-15.392, 0.174, -9.932], [-7.72, 5.225, -9.766], [-1.925, 1.411, -9.766], [-13.144, 0.935, -9.349], [-5.893, 2.683, -7.957], [-3.953, 4.138, -7.958], [-9.863, 2.748, -7.826], [0.013, 4.186, -7.939], [-11.818, 4.418, -7.874], [-13.637, 2.839, -7.874], [-1.966, 2.798, -7.829], [-7.848, 4.058, -7.719], [-11.776, 0.035, -5.829], [-7.821, 0.005, -5.861], [-3.923, -0.041, -5.937], [0.017, 0.005, -5.926], [-13.725, 1.431, -5.89], [-9.809, 1.368, -5.865], [-5.849, 1.382, -5.915], [-1.963, 1.38, -5.885], [-9.802, 2.772, -3.921], [-5.881, 2.772, -3.921], [-1.96, 2.772, -3.921], [-13.722, 2.772, -3.921], [-11.762, 4.158, -3.921], [-7.841, 4.158, -3.921], [-3.921, 4.158, -3.921], [0.0, 4.158, -3.921], [-7.841, 0.0, -1.96], [-3.921, 0.0, -1.96], [0.0, 0.0, -1.96], [-11.762, 0.0, -1.96], [-9.802, 1.386, -1.96], [-5.881, 1.386, -1.96], [-1.96, 1.386, -1.96], [-13.722, 1.386, -1.96], [-5.881, 2.772, 0.0], [-1.96, 2.772, 0.0], [-13.722, 2.772, 0.0], [-9.802, 2.772, 0.0], [-7.841, 4.158, 0.0], [-3.921, 4.158, 0.0], [0.0, 4.158, 0.0], [-11.762, 4.158, 0.0], [-3.921, 0.0, 1.96], [0.0, 0.0, 1.96], [-11.762, 0.0, 1.96], [-7.841, 0.0, 1.96], [-5.881, 1.386, 1.96], [-1.96, 1.386, 1.96], [-13.722, 1.386, 1.96], [-9.802, 1.386, 1.96], [-1.96, 2.772, 3.921], [-13.722, 2.772, 3.921], [-9.802, 2.772, 3.921], [-5.881, 2.772, 3.921], [-3.921, 4.158, 3.921], [0.0, 4.158, 3.921], [-11.762, 4.158, 3.921], [-7.841, 4.158, 3.921], [-0.011, 0.013, 5.899], [-11.727, 0.003, 5.859], [-7.862, 0.007, 5.863], [-3.936, -0.023, 5.928], [-1.996, 1.377, 5.854], [-13.713, 1.37, 5.894], [-9.793, 1.404, 5.923], [-5.871, 1.371, 5.86], [-7.882, 4.088, 7.753], [-11.676, 4.104, 7.761], [-5.866, 2.829, 7.758], [-2.046, 2.826, 7.759], [-15.71, 4.133, 7.842], [-13.696, 2.808, 7.831], [-3.966, 4.299, 8.027], [-9.774, 2.611, 8.035], [-2.128, 1.455, 9.673], [-5.98, 1.542, 9.724], [-7.755, 5.322, 9.77], [-11.595, 5.39, 9.752], [-13.274, 1.718, 9.908], [-0.473, 5.138, 9.986], [-4.08, 0.113, 10.246], [-9.655, 1.24, 10.233], [-6.888, 3.511, 11.253], [-1.695, 3.456, 11.269], [-12.096, 3.529, 11.286], [-14.756, 0.698, 11.48], [-6.91, 0.759, 12.441], [-9.499, 3.428, 12.453], [-4.298, 3.597, 12.478], [-14.741, 3.494, 12.492], [-12.072, 0.7, 12.5], [-1.743, 0.779, 12.497], [-8.222, 4.925, 13.671], [-5.595, 2.122, 13.682], [-10.759, 4.882, 13.728], [-8.228, 2.06, 13.737], [-5.585, 4.98, 13.727], [-3.042, 2.146, 13.732], [-10.762, 2.078, 13.765], [-3.036, 4.955, 13.763], [-0.392, 4.904, 13.762], [-13.398, 2.108, 13.773], [-0.406, 2.116, 13.833], [-13.383, 4.896, 13.843], [-6.913, 3.522, 14.968], [-14.73, 0.731, 14.974], [-12.096, 3.494, 14.999], [-1.686, 3.526, 14.989], [-9.494, 0.714, 15.036], [-4.317, 0.776, 15.025], [-13.41, 4.89, 16.304], [-10.809, 2.117, 16.317], [-2.986, 4.913, 16.277], [-0.357, 2.138, 16.284], [-8.195, 4.873, 16.298], [-5.631, 2.157, 16.279], [-0.359, 4.895, 16.278], [-13.413, 2.114, 16.294], [-5.626, 4.902, 16.281], [-2.98, 2.149, 16.279], [-10.817, 4.878, 16.314], [-8.201, 2.145, 16.298], [-1.664, 0.744, 17.539], [-14.715, 3.506, 17.551], [-6.917, 0.745, 17.575], [-4.306, 3.526, 17.541], [-12.108, 0.729, 17.588], [-9.508, 3.505, 17.594], [-13.409, 2.132, 18.863], [-10.814, 4.891, 18.894], [-2.992, 2.131, 18.793], [-0.336, 4.908, 18.803], [-8.212, 2.128, 18.879], [-5.608, 4.895, 18.84], [-0.335, 2.112, 18.806], [-13.411, 4.878, 18.865], [-5.608, 2.15, 18.836], [-2.99, 4.91, 18.793], [-10.816, 2.125, 18.893], [-8.215, 4.904, 18.875], [-1.659, 3.51, 20.034], [-14.702, 0.728, 20.102], [-6.906, 3.52, 20.15], [-4.304, 0.75, 20.061], [-12.114, 3.503, 20.188], [-9.517, 0.741, 20.182], [-13.432, 4.898, 21.442], [-10.812, 2.128, 21.492], [-2.962, 4.856, 21.246], [-0.349, 2.161, 21.309], [-8.205, 4.895, 21.462], [-5.586, 2.124, 21.388], [-0.338, 4.858, 21.319], [-13.434, 2.099, 21.452], [-5.584, 4.937, 21.405], [-2.992, 2.157, 21.277], [-10.812, 4.893, 21.492], [-8.211, 2.153, 21.467]]}, "structure_relaxed_in_r2scan": {"lattice_angstrom": [[0.0, 5.545, 0.0], [-15.682, 0.0, 0.0], [-2.561, 1.8, 38.824]], "species": ["Y", "Y", "Y", "Y", "Y", "Y", "H", "H", "H", "H", "H", "H", "H", "H", "H", "H", "H", "H", "Y", "Y", "Y", "Y", "Y", "Ge", "Ge", "Si", "Ge", "Si", "Ge", "Si", "Si", "Si", "Y", "Y", "Ge", "Si", "Ge", "Si", "Si", "Ge", "Ge", "Si", "Ge", "Si", "Ge", "Ge", "Si", "Si", "Ge", "Si", "Si", "Si", "Si", "Ge", "Ge", "Ge", "Ge", "Si", "Si", "Si", "Si", "Ge", "Ge", "Ge", "Ge", "Si", "Si", "Si", "Si", "Ge", "Ge", "Ge", "Ge", "Si", "Si", "Si", "Si", "Ge", "Ge", "Ge", "Ge", "Si", "Si", "Si", "Si", "Ge", "Ge", "Ge", "Ge", "Si", "Si", "Si", "Si", "Ge", "Ge", "Ge", "Ge", "Si", "Si", "Si", "Si", "Ge", "Ge", "Ge", "Ge", "Ge", "Ge", "Si", "Si", "Ge", "Si", "Ge", "Si", "Ge", "Ge", "Si", "Si", "Ge", "Si", "Si", "Ge", "Ge", "Ge", "Ge", "Si", "Y", "Y", "Y", "Y", "Y", "Y", "H", "H", "H", "H", "H", "H", "H", "H", "H", "H", "H", "H", "Y", "Y", "Y", "Y", "Y", "Y", "H", "H", "H", "H", "H", "H", "H", "H", "H", "H", "H", "H", "Y", "Y", "Y", "Y", "Y", "Y", "H", "H", "H", "H", "H", "H", "H", "H", "H", "H", "H", "H", "Y", "Y", "Y", "Y", "Y", "Y", "H", "H", "H", "H", "H", "H", "H", "H", "H", "H", "H", "H"], "cartesian_positions_angstrom": [[-14.778, 4.486, -16.501], [-4.375, 4.506, -16.239], [-1.662, 1.744, -16.222], [-6.925, 1.73, -16.124], [-9.562, 4.468, -16.103], [-12.262, 1.691, -16.16], [-0.834, 3.576, -15.643], [-0.455, 0.188, -15.361], [-13.433, 0.102, -15.266], [-13.538, 3.224, -15.209], [-3.0, 0.294, -15.047], [-10.962, 3.063, -14.994], [-10.951, 0.304, -14.944], [-3.037, 3.144, -14.974], [-8.253, 0.367, -14.859], [-5.573, 3.144, -14.859], [-8.241, 3.07, -14.8], [-5.56, 0.363, -14.832], [-1.529, 4.553, -13.938], [-12.49, 4.432, -13.78], [-9.701, 1.677, -13.609], [-4.152, 1.751, -13.59], [-6.885, 4.54, -13.549], [-1.045, 1.761, -13.214], [-9.833, 4.458, -12.603], [-12.82, 1.674, -12.672], [-14.915, 0.229, -12.314], [-6.804, 1.818, -12.21], [-4.084, 4.487, -12.176], [-2.201, 3.08, -11.516], [-11.461, 0.334, -11.198], [-8.334, 3.303, -11.134], [-15.078, 3.032, -11.005], [-11.476, 3.134, -10.387], [-5.916, 1.24, -9.936], [-3.875, 5.487, -9.996], [-9.417, 1.318, -9.873], [-15.442, 0.273, -9.855], [-7.713, 5.184, -9.77], [-1.978, 1.44, -9.774], [-13.174, 0.931, -9.277], [-5.88, 2.69, -7.926], [-3.942, 4.16, -7.939], [-9.829, 2.687, -7.791], [0.025, 4.215, -7.928], [-11.68, 4.45, -7.908], [-13.585, 2.938, -7.896], [-1.963, 2.806, -7.828], [-7.852, 4.038, -7.715], [-11.754, 0.027, -5.839], [-7.812, -0.012, -5.857], [-3.911, -0.023, -5.923], [0.026, 0.042, -5.919], [-13.696, 1.455, -5.934], [-9.787, 1.345, -5.838], [-5.848, 1.377, -5.904], [-1.955, 1.399, -5.883], [-9.802, 2.772, -3.921], [-5.881, 2.772, -3.921], [-1.96, 2.772, -3.921], [-13.722, 2.772, -3.921], [-11.762, 4.158, -3.921], [-7.841, 4.158, -3.921], [-3.921, 4.158, -3.921], [0.0, 4.158, -3.921], [-7.841, 0.0, -1.96], [-3.921, 0.0, -1.96], [0.0, 0.0, -1.96], [-11.762, 0.0, -1.96], [-9.802, 1.386, -1.96], [-5.881, 1.386, -1.96], [-1.96, 1.386, -1.96], [-13.722, 1.386, -1.96], [-5.881, 2.772, 0.0], [-1.96, 2.772, 0.0], [-13.722, 2.772, 0.0], [-9.802, 2.772, 0.0], [-7.841, 4.158, 0.0], [-3.921, 4.158, 0.0], [0.0, 4.158, 0.0], [-11.762, 4.158, 0.0], [-3.921, 0.0, 1.96], [0.0, 0.0, 1.96], [-11.762, 0.0, 1.96], [-7.841, 0.0, 1.96], [-5.881, 1.386, 1.96], [-1.96, 1.386, 1.96], [-13.722, 1.386, 1.96], [-9.802, 1.386, 1.96], [-1.96, 2.772, 3.921], [-13.722, 2.772, 3.921], [-9.802, 2.772, 3.921], [-5.881, 2.772, 3.921], [-3.921, 4.158, 3.921], [0.0, 4.158, 3.921], [-11.762, 4.158, 3.921], [-7.841, 4.158, 3.921], [-0.013, 0.014, 5.905], [-11.725, 0.004, 5.86], [-7.858, 0.009, 5.861], [-3.935, -0.017, 5.925], [-1.997, 1.389, 5.866], [-13.714, 1.375, 5.902], [-9.79, 1.408, 5.92], [-5.87, 1.379, 5.863], [-7.87, 4.099, 7.756], [-11.681, 4.115, 7.771], [-5.867, 2.827, 7.767], [-2.046, 2.822, 7.783], [-15.715, 4.138, 7.858], [-13.696, 2.81, 7.84], [-3.962, 4.303, 8.033], [-9.771, 2.619, 8.027], [-2.163, 1.456, 9.698], [-5.976, 1.535, 9.737], [-7.752, 5.344, 9.771], [-11.572, 5.412, 9.755], [-13.239, 1.738, 9.932], [-0.5, 5.151, 10.003], [-4.097, 0.094, 10.261], [-9.641, 1.268, 10.263], [-6.88, 3.507, 11.212], [-1.681, 3.436, 11.234], [-12.099, 3.55, 11.241], [-14.74, 0.694, 11.468], [-6.914, 0.753, 12.476], [-9.499, 3.402, 12.48], [-4.289, 3.615, 12.505], [-14.726, 3.492, 12.553], [-12.07, 0.677, 12.554], [-1.724, 0.788, 12.541], [-8.228, 4.917, 13.669], [-5.582, 2.098, 13.672], [-10.73, 4.879, 13.721], [-8.233, 2.045, 13.728], [-5.579, 4.988, 13.714], [-3.06, 2.121, 13.72], [-10.756, 2.068, 13.756], [-3.026, 4.955, 13.757], [-0.386, 4.902, 13.769], [-13.386, 2.102, 13.774], [-0.404, 2.098, 13.85], [-13.376, 4.88, 13.851], [-6.921, 3.514, 14.983], [-14.715, 0.727, 15.036], [-12.083, 3.491, 15.047], [-1.676, 3.517, 15.031], [-9.486, 0.706, 15.038], [-4.328, 0.768, 15.047], [-13.388, 4.885, 16.275], [-10.79, 2.091, 16.297], [-2.986, 4.928, 16.246], [-0.357, 2.131, 16.252], [-8.195, 4.871, 16.289], [-5.647, 2.145, 16.263], [-0.357, 4.889, 16.244], [-13.393, 2.109, 16.264], [-5.641, 4.902, 16.26], [-2.98, 2.123, 16.251], [-10.799, 4.889, 16.294], [-8.202, 2.13, 16.282], [-1.654, 0.741, 17.537], [-14.698, 3.503, 17.522], [-6.933, 0.741, 17.557], [-4.314, 3.523, 17.466], [-12.095, 0.726, 17.567], [-9.509, 3.5, 17.562], [-13.397, 2.136, 18.825], [-10.807, 4.889, 18.86], [-3.011, 2.142, 18.732], [-0.317, 4.893, 18.75], [-8.218, 2.123, 18.841], [-5.609, 4.877, 18.791], [-0.315, 2.118, 18.749], [-13.398, 4.868, 18.821], [-5.608, 2.157, 18.786], [-3.004, 4.886, 18.728], [-10.81, 2.119, 18.858], [-8.224, 4.901, 18.837], [-1.654, 3.507, 19.918], [-14.691, 0.728, 19.998], [-6.911, 3.52, 20.1], [-4.304, 0.743, 19.961], [-12.118, 3.502, 20.114], [-9.53, 0.74, 20.143], [-13.438, 4.899, 21.388], [-10.822, 2.133, 21.439], [-2.968, 4.813, 21.154], [-0.351, 2.174, 21.221], [-8.213, 4.888, 21.388], [-5.574, 2.124, 21.315], [-0.335, 4.835, 21.229], [-13.438, 2.097, 21.397], [-5.581, 4.93, 21.324], [-2.997, 2.177, 21.184], [-10.823, 4.886, 21.436], [-8.22, 2.158, 21.391]]}}, {"contact_face": "(110)", "contact_strains_percent": [6.6, 6.6], "area_angstrom2": 43.5, "formula": "H28Ge26Si25Y16", "electron_barrier_eV": 0.46, "hole_barrier_eV": 0.58, "interface_energy_J_per_m2": 0.25, "rough_electron_barriers_at_the_semiconductors_upper_and_lower_faces_from_the_field_in_its_middle_eV": [0.75, 0.17], "k_mesh": [4, 4, 1], "largest_force_eV_per_angstrom": 0.095, "relaxation_settled": true, "thickest_mixed_layer_angstrom": 0.0, "contact_atoms": 44, "contact_atoms_over_3.6_angstrom_from_the_semiconductors": 24, "structure_from_the_learned_potential": {"lattice_angstrom": [[3.921, 5.545, 0.0], [-3.921, 5.545, 0.0], [-0.032, 4.285, 38.047]], "species": ["H", "H", "H", "H", "Y", "Y", "H", "H", "Y", "Y", "Si", "Si", "Ge", "Ge", "Ge", "Ge", "Si", "Si", "Si", "Si", "Ge", "Ge", "Si", "Si", "Ge", "Ge", "Si", "Si", "Ge", "Ge", "Si", "Si", "Ge", "Ge", "Si", "Si", "Ge", "Ge", "Si", "Si", "Ge", "Ge", "Si", "Si", "Ge", "Ge", "Si", "Si", "Ge", "Ge", "Ge", "Ge", "Si", "Si", "Si", "Si", "Ge", "Ge", "Si", "Ge", "Ge", "Y", "Y", "H", "H", "Y", "Y", "H", "H", "H", "H", "Y", "Y", "H", "H", "H", "H", "Y", "Y", "H", "H", "H", "H", "Y", "Y", "H", "H", "H", "H", "Y", "Y", "H", "H", "H", "H"], "cartesian_positions_angstrom": [[1.972, 7.033, -14.881], [-1.941, 7.033, -14.881], [1.976, 4.219, -14.771], [-1.946, 4.219, -14.771], [0.012, 8.339, -14.64], [0.012, 2.799, -14.636], [0.014, 1.012, -13.522], [0.014, 6.566, -13.501], [1.973, 5.721, -13.102], [-1.947, 5.721, -13.102], [-1.949, 8.271, -11.865], [1.975, 8.27, -11.866], [0.013, 9.629, -11.714], [0.013, 4.086, -11.712], [-1.95, 6.938, -9.833], [1.972, 6.938, -9.834], [0.01, 11.085, -9.818], [0.01, 5.542, -9.816], [-1.955, 8.321, -7.862], [1.966, 8.321, -7.863], [0.007, 4.161, -7.842], [0.007, 9.705, -7.843], [-3.919, 5.546, -5.881], [0.002, 5.547, -5.88], [-1.957, 6.931, -5.89], [1.964, 6.932, -5.891], [-1.96, 8.317, -3.921], [-1.96, 2.772, -3.921], [0.0, 9.703, -3.921], [0.0, 4.158, -3.921], [0.0, 0.0, -1.96], [0.0, 5.545, -1.96], [-1.96, 6.931, -1.96], [1.96, 6.931, -1.96], [-1.96, 8.317, 0.0], [-1.96, 2.772, 0.0], [0.0, 9.703, 0.0], [0.0, 4.158, 0.0], [-3.921, 5.545, 1.96], [0.0, 5.545, 1.96], [-1.96, 6.931, 1.96], [1.96, 6.931, 1.96], [1.96, 2.772, 3.921], [-1.96, 2.772, 3.921], [0.0, 9.703, 3.921], [0.0, 4.158, 3.921], [-3.929, 5.548, 5.879], [0.002, 5.549, 5.878], [-1.962, 6.937, 5.925], [1.959, 6.937, 5.874], [0.027, 4.142, 7.82], [-0.035, 9.687, 7.82], [-1.965, 2.807, 7.817], [-1.965, 8.258, 7.968], [0.001, 11.084, 9.765], [-0.015, 5.538, 9.766], [1.954, 6.969, 9.759], [-1.966, 6.982, 10.036], [-1.969, 3.215, 11.462], [-0.217, 9.691, 11.696], [0.204, 4.145, 11.696], [0.003, 6.923, 12.505], [-0.02, 1.38, 12.506], [1.953, 6.134, 13.107], [-1.968, 6.546, 13.476], [1.952, 4.293, 14.15], [-1.968, 4.376, 14.172], [0.005, 8.376, 14.298], [-0.027, 2.834, 14.297], [-0.024, 11.159, 14.417], [0.008, 5.614, 14.416], [-0.015, 1.535, 16.117], [0.005, 7.078, 16.117], [1.952, 5.721, 16.051], [-1.968, 5.726, 16.065], [-1.969, 2.913, 16.055], [1.95, 2.891, 16.065], [1.953, 4.3, 17.883], [-1.968, 4.3, 17.884], [-0.011, 2.957, 17.879], [-0.007, 8.501, 17.879], [-0.008, 5.648, 17.878], [-0.012, 0.104, 17.878], [-0.012, 1.528, 19.692], [-0.01, 7.072, 19.693], [1.948, 5.732, 19.698], [-1.972, 5.733, 19.696], [-1.974, 2.87, 19.692], [1.947, 2.87, 19.69], [1.947, 4.29, 21.438], [-1.976, 4.291, 21.438], [-0.016, 2.928, 21.512], [-0.017, 8.471, 21.513], [-0.018, 5.68, 21.53], [-0.018, 0.135, 21.526]]}, "structure_relaxed_in_r2scan": {"lattice_angstrom": [[3.921, 5.545, 0.0], [-3.921, 5.545, 0.0], [-0.029, 4.246, 37.986]], "species": ["H", "H", "H", "H", "Y", "Y", "H", "H", "Y", "Y", "Si", "Si", "Ge", "Ge", "Ge", "Ge", "Si", "Si", "Si", "Si", "Ge", "Ge", "Si", "Si", "Ge", "Ge", "Si", "Si", "Ge", "Ge", "Si", "Si", "Ge", "Ge", "Si", "Si", "Ge", "Ge", "Si", "Si", "Ge", "Ge", "Si", "Si", "Ge", "Ge", "Si", "Si", "Ge", "Ge", "Ge", "Ge", "Si", "Si", "Si", "Si", "Ge", "Ge", "Si", "Ge", "Ge", "Y", "Y", "H", "H", "Y", "Y", "H", "H", "H", "H", "Y", "Y", "H", "H", "H", "H", "Y", "Y", "H", "H", "H", "H", "Y", "Y", "H", "H", "H", "H", "Y", "Y", "H", "H", "H", "H"], "cartesian_positions_angstrom": [[1.975, 7.075, -14.879], [-1.944, 7.067, -14.873], [1.977, 4.2, -14.755], [-1.946, 4.19, -14.763], [0.009, 8.361, -14.651], [0.022, 2.818, -14.65], [0.013, 1.088, -13.417], [0.013, 6.641, -13.403], [1.973, 5.742, -13.118], [-1.946, 5.737, -13.126], [-1.948, 8.293, -11.856], [1.973, 8.294, -11.851], [0.013, 9.655, -11.682], [0.013, 4.11, -11.681], [-1.95, 6.921, -9.841], [1.97, 6.923, -9.836], [0.009, 11.072, -9.784], [0.011, 5.528, -9.784], [-1.953, 8.306, -7.861], [1.968, 8.306, -7.857], [0.007, 4.149, -7.827], [0.007, 9.694, -7.827], [-3.916, 5.536, -5.874], [0.004, 5.536, -5.874], [-1.956, 6.929, -5.889], [1.964, 6.928, -5.888], [-1.96, 8.317, -3.921], [-1.96, 2.772, -3.921], [0.0, 9.703, -3.921], [0.0, 4.158, -3.921], [0.0, 0.0, -1.96], [0.0, 5.545, -1.96], [-1.96, 6.931, -1.96], [1.96, 6.931, -1.96], [-1.96, 8.317, 0.0], [-1.96, 2.772, 0.0], [0.0, 9.703, 0.0], [0.0, 4.158, 0.0], [-3.921, 5.545, 1.96], [0.0, 5.545, 1.96], [-1.96, 6.931, 1.96], [1.96, 6.931, 1.96], [1.96, 2.772, 3.921], [-1.96, 2.772, 3.921], [0.0, 9.703, 3.921], [0.0, 4.158, 3.921], [-3.93, 5.541, 5.877], [0.006, 5.541, 5.877], [-1.962, 6.927, 5.917], [1.959, 6.939, 5.875], [0.045, 4.13, 7.814], [-0.05, 9.675, 7.814], [-1.963, 2.812, 7.818], [-1.963, 8.228, 7.953], [0.014, 11.065, 9.753], [-0.022, 5.52, 9.753], [1.956, 6.97, 9.765], [-1.964, 6.964, 10.033], [-1.965, 3.21, 11.473], [-0.195, 9.698, 11.714], [0.186, 4.153, 11.713], [-0.002, 6.94, 12.463], [-0.009, 1.396, 12.463], [1.955, 6.122, 12.998], [-1.966, 6.598, 13.473], [1.953, 4.336, 14.137], [-1.966, 4.402, 14.146], [-0.01, 8.402, 14.295], [-0.005, 2.858, 14.295], [-0.034, 11.189, 14.393], [0.021, 5.645, 14.392], [-0.016, 1.539, 16.13], [0.003, 7.083, 16.13], [1.954, 5.717, 16.035], [-1.968, 5.73, 16.07], [-1.968, 2.9, 16.017], [1.954, 2.88, 16.048], [1.952, 4.296, 17.867], [-1.968, 4.311, 17.86], [-0.006, 3.0, 17.856], [-0.01, 8.545, 17.855], [-0.01, 5.626, 17.86], [-0.006, 0.081, 17.859], [-0.023, 1.54, 19.657], [0.002, 7.084, 19.658], [1.95, 5.747, 19.66], [-1.971, 5.751, 19.664], [-1.971, 2.849, 19.657], [1.95, 2.846, 19.661], [1.949, 4.307, 21.401], [-1.974, 4.289, 21.4], [-0.01, 2.955, 21.474], [-0.015, 8.499, 21.474], [-0.015, 5.686, 21.482], [-0.01, 0.142, 21.481]]}}], "notes_on_the_results": {"notes": ["at hole barriers under 0.13 eV the Fermi level is inside r²SCAN's own valence band, whose holes may hold the barrier up", "in 2 of its 3 cells the two crystals have mixed, so the interface isn't abrupt: the barrier there is that of the mixed layer found, and not of the contact's own crystal and face, and the interface energy includes the heat of that reaction, as far as this thin cell and short search let it go", "the search could add or remove atoms at the chemical potentials given, as if from a reservoir, and the interface energy includes what that gained; had the two crystals been their only source, with pure elements left over, the same cells would give 1.05 J/m², or less if those elements reacted in turn"]}, "run_times": ["structure search with the learned potential PET-MAD, 4 runs (95 to 207 atoms): 695 to 1,147 s each on 16 vCPUs (AMD EPYC).", "r²SCAN relaxation in our DFT code, 3 runs (95 to 207 atoms): 53 to 326 s each on 16 vCPUs (AMD EPYC).", "r²SCAN single point in our DFT code (207 atoms): 567 s on 16 vCPUs (AMD EPYC).", "r²SCAN single point in our DFT code, 2 runs (95 to 197 atoms): 40 to 193 s each on 16 vCPUs (AMD EPYC)."]}